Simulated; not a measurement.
{"property": "cleavage", "host": "Ru", "host_structure": "hcp", "plane": "(1 0 -1 0)", "series": ["The cleavage of hcp Ru", "The cleavage of hcp crystals on (1 0 -1 0)"], "definition": "The work of separation is the energy to part the crystal at a cut, per unit area, and so is the sum of the two new faces' energies. The rigid one moves the two sides apart with no atom relaxed, and the traction is its slope with the opening. The cut is the one with the lowest relaxed work that was found in the plane's own cell, and the lowest work also counts any wider cell that was searched. Griffith's toughness is the stress intensity at which a sharp mode-I crack on this plane releases the lowest work, by anisotropic elasticity in plane strain. It is given as a range over the directions of the crack's front. It leaves out lattice trapping and plastic flow, so a ductile metal's real toughness is far higher. The z axis is the plane's normal, so a slab's upper face is (1 0 -1 0).", "method": "r²SCAN in VASP 6.6.1 (a patched build), on 14 atoms that are 16.4 Å thick, in a cell of 2.70 × 4.26 Å, with about 12.5 Å of vacuum once they're apart. The learned potential PET-MAD ranked 3 cuts of the plane's own cell, and searched the lowest for other forms, in 66 relaxations from shakes and bursts of heat. It searched 3 doubled cells and the 2×2 one likewise, for reconstructions and stepped cuts, in 570 more. r²SCAN then relaxed the starts that are listed, and every value and structure here is DFT's. No atom was added or removed, and a reconstruction of a longer period would be missed. Proposed forms in which a layer peels off, or a whole dense plane of a clean face slides onto other sites, were left out, since in a metastable crystal they begin another phase. The slab's middle, with 4 of its atoms, was held as in the crystal. The rest was relaxed on 96 k-points, and the energy is on 288 k-points, with Methfessel–Paxton smearing of 0.16 eV and, where its faces differ, a dipole correction. A relaxation had that only if the slab has a gap and its two vacuum levels differ by over 1 eV. The closed cell has the same points in the plane, and its cut was opened by lengthening its third vector, with fewer points along that as it opens, which can move the curve's tail by up to 3% of the work. All values are from plane waves to 600 eV and the PAW dataset Ru_sv_GW. Stresses were corrected for the basis's Pulay stress. Moments, parallel on each face, were tried on any d elements among the atoms that lose bonds. A magnetic state is given if it's over 4 meV lower, so where moments are just setting in, a traction can be too high by a few per cent of the peak. PBEsol, RPBE and r²SCAN+rVV10 repeated the key energies, and the traction at r²SCAN's peak, as single points on its structures, strained to their own lattices, but for r²SCAN+rVV10, which is on r²SCAN's. The other functionals had the starting moments of r²SCAN's magnetic states, and tried no others. Bader's charges are from critic2. Neighbours are listed out to 3.22 Å, or to 1.22 times the nearest one's distance if that is more, and gaps are those on the k-mesh. There is no spin–orbit coupling, zero-point motion or temperature.", "known_errors": "The main method missed its check against published measurements, most of them taken from abstracts or at second hand: Griffith's toughness was off by 64% (1.3 MPa√m) at the median of 12 measured planes of metallic crystals, and too low in 9, as plastic flow adds to the real one, and the order was right in 60% of the pairs whose measurements differ by over 30%. The plane of lowest toughness was one that is seen to cleave most readily in 36 of 47 crystals. In a sample of planes, a finer k-mesh or a thicker slab moved the work by under 1%, but by 3% where a face reconstructs deeply. Single points in a second code, our DFT code, on the same structures gave most works within 2%, and all within about 4%. With dispersion a slab still attracts its images: twice the vacuum raised such functionals' works by up to 0.013 J/m², which is 3% of a layered crystal's. A harder search of the wider cells was then added wherever a wider form competes, except in metallic elements, but such a plane may have a still lower one. The traction is that of the cut of the lowest rigid work, and on the learned potential another cut's peak is over 10% lower in 4% of planes.", "doubts": ["Some of these results are doubtful; see the notes after them."], "rigid_work_of_separation_J_per_m2": {"r2SCAN": 6.51, "PBEsol": 6.96, "RPBE": 5.59, "r2SCAN+rVV10": 7.34}, "relaxed_work_of_separation_J_per_m2": {"r2SCAN": 6.32, "PBEsol": 6.79, "RPBE": 5.43, "r2SCAN+rVV10": 7.14}, "agreement_on_the_lowest_work": "The methods span 1.71 J/m², or 27% of their mean size.", "peak_traction_GPa": {"r2SCAN": 44.2, "PBEsol": 47.1, "RPBE": 39.1, "r2SCAN+rVV10": 46.7}, "agreement_on_the_traction": "The methods span 8 GPa, or 18% of their mean size.", "opening_at_the_peak_r2SCAN_ang": 0.56, "Griffith_toughness_r2SCAN_MPa_sqrt_m": [1.84, 1.85], "stiffness_along_the_normal_r2SCAN_GPa": 603, "cut": {"bonds_broken_in_the_cell": "2 Ru–Ru of 2.64 Å, 4 Ru–Ru of 2.70 Å", "outermost_atoms": "1 Ru on both faces", "gap_between_its_atomic_planes_ang": 1.56, "bonds_broken_per_nm2": 52.1, "rigid_work_per_broken_bond_r2SCAN_eV": 0.78}, "perfect_crystal_r2SCAN": {"space_group": "P6_3/mmc (194)", "conventional_cell_to_which_the_indices_refer": {"a_ang": 2.704, "c_ang": 4.26, "gamma": 120.0}, "atoms": [{"element": "Ru", "neighbours_ang": "6 Ru at 2.641, 6 Ru at 2.704", "bader_charge_e": 0.0}]}, "rigid_opening_r2SCAN": {"columns": ["opening_ang", "energy_J_per_m2", "traction_GPa", "largest_moment_muB"], "rows": ["0 | 0.0 | 0.11 | –", "0.15 | 0.198 | 24.3 | –", "0.3 | 0.668 | 37.4 | –", "0.45 | 1.278 | 43.2 | –", "0.56 | 1.758 | 44.2 | –", "0.6 | 1.935 | 44.1 | –", "0.8 | 2.788 | 41.0 | –", "1.05 | 3.727 | 34.2 | –", "1.4 | 4.738 | 24.1 | –", "1.9 | 5.622 | 12.2 | 0.34", "2.6 | 6.171 | 4.96 | 0.44", "3.6 | 6.433 | 1.3 | 0.48", "apart | 6.508 | – | 0.5"]}, "starts_on_the_coarser_mesh_r2SCAN": [{"start": "the rigid cut", "work_J_per_m2": 6.37}, {"start": "the rigid cut", "cut": {"bonds_broken_in_the_cell": "4 Ru–Ru of 2.64 Å, 4 Ru–Ru of 2.70 Å", "outermost_atoms": "1 Ru on both faces", "gap_between_its_atomic_planes_ang": 0.78}, "work_J_per_m2": 7.76}, {"start": "a trial of moments", "work_J_per_m2": 6.32, "ended": "as the one given"}, {"start": "a shake of the best", "work_J_per_m2": 6.32}], "relaxed_slab_r2SCAN": {"work_function_eV": 4.75, "moment_muB_per_cell": 0.96, "outermost_atoms_of_either_face": [{"element": "Ru", "depth_ang": 0.0, "moved_outwards_ang": -0.1, "moved_sideways_ang": 0.0, "neighbours_ang": "2 Ru at 2.601, 4 Ru at 2.613, 2 Ru at 2.704", "bader_charge_e": -0.05, "moment_muB": 0.41}, {"element": "Ru", "depth_ang": 0.68, "moved_outwards_ang": 0.0, "moved_sideways_ang": 0.0, "neighbours_ang": "4 Ru at 2.613, 2 Ru at 2.629, 2 Ru at 2.680, 2 Ru at 2.704", "bader_charge_e": -0.04, "moment_muB": 0.0}, {"element": "Ru", "depth_ang": 2.22, "moved_outwards_ang": 0.02, "moved_sideways_ang": 0.0, "neighbours_ang": "2 Ru at 2.601, 6 Ru at 2.636, 2 Ru at 2.704, 2 Ru at 2.727", "bader_charge_e": 0.06, "moment_muB": 0.03}], "structure": {"cell_ang": [[2.704, 0.0, 0.0], [0.0, 4.26, 0.0], [0.0, 0.0, 27.3]], "atoms_ang": ["Ru 0.000 -1.065 6.353", "Ru 1.352 -3.195 7.033", "Ru 1.352 -1.065 8.574", "Ru 2.704 -3.195 9.347", "Ru 2.704 -1.065 10.942", "Ru 4.056 -3.195 11.714", "Ru 4.056 -1.065 13.276", "Ru 5.408 -3.195 14.056", "Ru 5.408 -1.065 15.618", "Ru 6.760 -3.195 16.390", "Ru 6.760 -1.065 17.985", "Ru 8.113 -3.195 18.758", "Ru 8.113 -1.065 20.299", "Ru 9.465 -3.195 20.979"]}}, "notes_on_the_results": {"doubts": ["From either of two starts, a single point for PBEsol's value kept under half the moments of the state that it repeats, so it may be another magnetic state's.", "From either of two starts, a single point for RPBE's value kept under half the moments of the state that it repeats, so it may be another magnetic state's.", "r²SCAN gave the host's atoms at the faces moments of up to 0.5 μB, though the crystal isn't a magnet. It tends to overstate metals' magnetism."]}, "run_times": ["r²SCAN relaxation of the crystal, in VASP (2 atoms): 491 s on 16 vCPUs (AMD EPYC).", "a search of cuts and their faces on the learned potential PET-MAD (14 atoms): 190 s on 16 vCPUs (AMD EPYC).", "r²SCAN relaxation of a slab, in VASP, 3 runs (14 atoms): 999 to 2,823 s each on 16 vCPUs (AMD EPYC, Intel Xeon).", "r²SCAN relaxation of a slab, from a shake, in VASP (14 atoms): 5,274 s on 16 vCPUs (AMD EPYC).", "r²SCAN single point of a slab, in VASP, 4 runs (14 atoms): 505 to 4,130 s each on 16 vCPUs (AMD EPYC).", "r²SCAN single point of the closed cell, in VASP (14 atoms): 1,612 s on 16 vCPUs (AMD EPYC).", "r²SCAN single point of a partly opened cut, in VASP, 11 runs (14 atoms): 1,542 to 11,659 s each on 16 vCPUs (AMD EPYC, Intel Xeon).", "PBEsol relaxation of the crystal, in VASP (2 atoms): 73 s on 16 vCPUs (AMD EPYC).", "PBEsol single point of the closed cell, in VASP (14 atoms): 901 s on 16 vCPUs (AMD EPYC).", "PBEsol single point of a slab, in VASP, 4 runs (14 atoms): 1,286 to 3,273 s each on 16 vCPUs (AMD EPYC).", "PBEsol single point of a partly opened cut, in VASP (14 atoms): 884 s on 16 vCPUs (AMD EPYC).", "RPBE relaxation of the crystal, in VASP (2 atoms): 80 s on 16 vCPUs (AMD EPYC).", "RPBE single point of the closed cell, in VASP (14 atoms): 1,019 s on 16 vCPUs (AMD EPYC).", "RPBE single point of a slab, in VASP, 4 runs (14 atoms): 1,551 to 2,059 s each on 16 vCPUs (AMD EPYC, Intel Xeon).", "RPBE single point of a partly opened cut, in VASP (14 atoms): 1,193 s on 16 vCPUs (AMD EPYC).", "r²SCAN+rVV10 single point of the closed cell, in VASP (14 atoms): 1,402 s on 16 vCPUs (Intel Xeon).", "r²SCAN+rVV10 single point of a slab, in VASP, 2 runs (14 atoms): 1,916 to 3,558 s each on 16 vCPUs (AMD EPYC, Intel Xeon).", "r²SCAN+rVV10 single point of a partly opened cut, in VASP (14 atoms): 2,325 s on 16 vCPUs (AMD EPYC).", "a search of faces in a wider cell on the learned potential PET-MAD, 4 runs (28 to 56 atoms): 333 to 1,086 s each on 16 vCPUs (AMD EPYC).", "r²SCAN phonons and stiffness of the unstrained crystal, in VASP (36 atoms): 9,406 s on 32 vCPUs (AMD EPYC)."]}